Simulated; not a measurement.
{"formula": "BaYb2Sb2", "space_group": "P-3m1", "property": "optical response and colour of a metal", "method": {"name": "r²SCAN+rVV10", "program": "dft", "known_error": "In our tests on 21 metals, its reflectance near 633 nm missed the measured one by 4 percentage points in the median, but by 19 to 28 in copper, TiN and AuAl₂, and in an earlier test by 38 in VN."}, "notes": ["The spectrum is that of independent particles, without local fields or spin–orbit coupling. The free electrons' damping isn't calculated, but taken as 0.1 eV. The transitions between bands are smeared by 0.1 eV, and their lifetimes, which would smooth peaks and dips, are left out.", "A reflectance is a flat surface's at normal incidence, and the colour is that of its mirror reflection in daylight. They and ε are means over polarisations. The film is free-standing and has that mean ε, and the sunlight is AM1.5G. The sphere is far smaller than the wavelength, and a value for a range is a mean over photon energy.", "Correlation, which makes the electrons of a narrow f band heavier, is left out, so the real plasma energies are probably lower. r²SCAN+rVV10 misplaces the f levels of Yb, so the transitions from or to them are unreliable.", "The lowest plasmon is taken as the first energy at which ε₁ rises through zero with an ε₂ under 2, or under 5 if that zero is sharp. The strongest peak of energy loss can lie far higher. Over 8 eV ε₁ often grazes zero, so the plasmon can be many eV wide, and another zero could have counted. Its energy hasn't been tested against measurement.", "The remaining notes are on the crystal's structure and ground state.", "r²SCAN binds trivalent Yb too weakly, by about 0.6 eV for each Yb atom beyond its usual error, and divalent YbCl₂ by 0.4, in our tests against measurement."], "caution": "The crystal's structure or ground state is in some doubt; see the notes after the results.", "structure": {"cell": {"a": 5.102, "c": 8.35}, "sites": [["Ba", "1a", 0, 0, 0], ["Yb", "2d", "1/3", "2/3", 0.3676], ["Sb", "2d", "1/3", "2/3", 0.7471]], "relaxed_in": "r²SCAN+rVV10", "starting_structure": "a calculated one from the Open Quantum Materials Database"}, "values": {"unscreened_plasma_energy_of_free_electrons_eV": 0.99, "least_unscreened_plasma_energy_over_polarisations_eV": 0.83, "polarisation_of_plasmon_and_onset": "across c", "lowest_plasmon_eV": 10.14, "interband_onset_eV": null, "reflectance_percent": {"450 nm": 31, "550 nm": 30, "633 nm": 28, "650 nm": 27}, "permittivity_at_633_nm": {"ε1": 9.8, "ε2": 2.5}, "interband_ε2": {"0.5 eV": 7.8, "0.75 eV": 4.5, "1 eV": 2.9, "1.25 eV": 3.2, "1.5 eV": 2.9, "2 eV": 2.7, "3 eV": 8.5, "5 eV": 6.4}, "colour_CIELAB": {"L*": 62, "a*": -3, "b*": -3, "C*": 4}, "sunlight_absorbed_by_an_opaque_piece_percent": 73, "daylight_through_a_10_nm_film_percent": 57, "width_of_hyperbolic_range_eV": 0.0, "absorption_of_a_small_sphere_in_water_um2_per_um3": {"400 to 700 nm": 6.5, "700 to 1350 nm": 3.2}, "mean_interband_ε2_from_800_to_2500_nm": 3.9}, "ground_state": {"method": "r²SCAN+rVV10", "program": "dft", "energy_above_hull_meV_per_atom": 58, "magnetic_order": "none"}, "notes_on_the_results": {"notes": ["The free electrons' plasma energy is 0.99 eV (1.1 across c and 0.8 along c). The plasmon is given for light polarised across c, where the crystal conducts best. That polarisation's ε₁ first rises through zero at 0.25 eV, but with an ε₂ of 16 that is too damped to count as a plasmon. The lowest zero that is sharp, or has little loss, is the plasmon at 10.14 eV. By axis, the lowest plasmons are: none under 8 eV (a zero at 0.25 eV is too damped) across c and 7.04 eV (a zero at 0.17 eV is too damped) along c.", "Up to 8 eV, the mean ε₂ of the transitions between bands has local peaks of 11 at 3.2 eV and 11 at 4.3 eV. For light polarised across c, the ε₂ of the transitions between bands is already over 1 at 0.3 eV, the lowest energy that is looked at, so no onset is given. A clear window, in which it stays under 1 just above the plasmon, is looked for only where the plasmon lies under 5 eV.", "Between 0.5 and 5 eV, a small sphere of it in water absorbs with its most prominent peak at 0.72 eV, where its cross-section for each volume is 4.4 μm² per μm³ and ε is 3.8 + 5.3i for the polarisation that absorbs most. By 5 eV that cross-section has risen further, to 70. The sphere's plasmon needs ε₁ near −3.5 and a small ε₂.", "From 4.98 eV to 5.25 eV, ε₁ is negative for one polarisation and positive for another, and that is the widest of several such stretches. But to count as hyperbolic it has to be larger in size than ε₂ in both, and no such range is 0.05 eV wide. Within that stretch it comes nearest at 5.08 eV, where ε is 0.39 + 7.1i across c and −1.1 + 5.3i along c.", "The remaining notes are on the crystal's structure and ground state.", "r²SCAN puts ytterbium's filled 4f states too high, which often closes a gap. In that functional the crystal's electrons nearly fill whole bands, so the real one may well be a semiconductor.", "Spin–orbit coupling takes the ground state's density of states at the Fermi level from 0.90 to 15.93 per eV per atom. So large a change may come from a sharp peak, and is then unreliable."]}, "run_times": {"this_property": ["r²SCAN+rVV10 single point with independent-particle optics (5 atoms, 450 k-points, 110 bands, k·p interpolation between the k-points): 82 s on 4 vCPUs (Intel Xeon)."]}}